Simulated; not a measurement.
{"material": "amorphous Zr₀.₆Hf₀.₄O₂ on monolayer MoS₂", "family": "amorphous insulators on monolayer channels", "design": {"channel": "MoS2", "host": "Zr", "guest": "Hf", "share": 0.4, "nitrogen": 0}, "what": "one cell of amorphous Zr₀.₆Hf₀.₄O₂", "formula": "Hf13Zr20O66", "method": "Quenched from the melt with the learned potential PET-MAD, which also gave the vibrations, and relaxed with its cell in r²SCAN (our DFT code). The gap with vibrations is from one snapshot, so its difference from the gap at rest is noisy. A gap is at Γ. It passes over one filled level for every 20 anions, and up to as many empty ones that are spread over fewer than ten atoms. The optical permittivity is from r²SCAN in VASP.", "check_against_measurements": {"summary": "This method failed its check, against 20 barriers for holes by photoemission on MoS₂ and WS₂ of one or more layers. A change of insulator was 1.31 eV off (root mean square), where 0.5 was allowed and predicting no change gives 1.28. The values were 1.0 eV off, and the worst, one each of TiO₂ and ZnO, 2.5 eV. Three changes of channel on silica were 0.95 eV off, against 0.57. Six conduction edges by internal photoemission were from 0.4 eV too low to 1.4 eV too high. These figures are from before hydrogen was tethered to the anions in the melt. The channel's gap, which the barrier for electrons subtracts, is unchecked, as are the density, the permittivity and the bonds.", "properties": {}}, "caveats": ["By our own rule, a cell is partly crystallised if its cations' strongest Bragg peak is over half a perfect crystal's. Glassy ones have 0.15 to 0.4 of it, and some lie between.", "The hybrid's gaps of these glasses can miss those of real films by about 2 eV either way. Silica's is 9.9 eV against a measured 8.9 (Afanas'ev and Stesmans, 2000)."], "quench_ps": 13.8, "partly_crystallised": false, "density_g_cm3": 6.36, "optical_permittivity_zz": 4.18, "gap_ev": {"r2scan": 4.328, "hse06": 5.402, "dielectric_dependent_pbe0": 6.066, "dielectric_dependent_pbe0_with_vibrations": 5.687}, "cations": {"Hf": {"anions_around": 6.231, "median_bond_angstrom": 2.1}, "Zr": {"anions_around": 6.55, "median_bond_angstrom": 2.137}}, "largest_force_left_ev_angstrom": 0.054, "structure_from_learned_potential": {"lattice_angstrom": [[11.103, 0.0, 0.0], [0.0, 11.103, 0.0], [0.0, 0.0, 11.103]], "sites_fractional": [["Hf", 0.962, 0.095, 0.7679], ["O", 0.0184, 0.4545, 0.2551], ["O", 0.5434, 0.3906, 0.1133], ["O", 0.5599, 0.5098, 0.8925], ["Hf", 0.9604, 0.8514, 0.3235], ["Zr", 0.8246, 0.3556, 0.96], ["Zr", 0.5362, 0.7455, 0.356], ["Zr", 0.1437, 0.2624, 0.5501], ["O", 0.5536, 0.1276, 0.2244], ["O", 0.5288, 0.3997, 0.3467], ["O", 0.4973, 0.7763, 0.8788], ["Zr", 0.0425, 0.7418, 0.6552], ["O", 0.5793, 0.9018, 0.2766], ["O", 0.7875, 0.4411, 0.7928], ["O", 0.9125, 0.7209, 0.2156], ["Zr", 0.9087, 0.4128, 0.6534], ["Zr", 0.2494, 0.8029, 0.4387], ["O", 0.0033, 0.4048, 0.4843], ["Hf", 0.4233, 0.9994, 0.2861], ["O", 0.3772, 0.6043, 0.0151], ["O", 0.2695, 0.8855, 0.8259], ["O", 0.7715, 0.4158, 0.3281], ["O", 0.681, 0.8835, 0.7445], ["O", 0.2963, 0.1753, 0.6135], ["O", 0.0856, 0.3516, 0.7103], ["Hf", 0.1323, 0.5208, 0.3929], ["O", 0.831, 0.2605, 0.1361], ["O", 0.0581, 0.2399, 0.1539], ["Zr", 0.7755, 0.8581, 0.5638], ["Hf", 0.6322, 0.4622, 0.4733], ["Hf", 0.5139, 0.8434, 0.6997], ["O", 0.8008, 0.1826, 0.3895], ["O", 0.1466, 0.6958, 0.3174], ["O", 0.2374, 0.7918, 0.0277], ["Hf", 0.9327, 0.6305, 0.0655], ["Hf", 0.6589, 0.4928, 0.2099], ["O", 0.9342, 0.2161, 0.9163], ["Zr", 0.6065, 0.3618, 0.772], ["O", 0.1741, 0.6442, 0.5383], ["O", 0.5809, 0.2269, 0.6315], ["Hf", 0.1179, 0.4947, 0.8241], ["O", 0.1308, 0.0672, 0.8445], ["O", 0.3977, 0.1722, 0.3857], ["O", 0.623, 0.0509, 0.4821], ["O", 0.7468, 0.7141, 0.96], ["Zr", 0.9202, 0.3034, 0.2975], ["Zr", 0.901, 0.0955, 0.0634], ["O", 0.3941, 0.6658, 0.4454], ["O", 0.3626, 0.808, 0.2638], ["O", 0.4447, 0.3122, 0.8367], ["O", 0.6581, 0.6112, 0.3804], ["O", 0.089, 0.2102, 0.3807], ["Zr", 0.1488, 0.4001, 0.1221], ["O", 0.1819, 0.8721, 0.5947], ["O", 0.2162, 0.4094, 0.9528], ["Zr", 0.7473, 0.169, 0.5598], ["Hf", 0.5799, 0.6588, 0.9859], ["O", 0.8793, 0.2314, 0.6788], ["O", 0.7507, 0.0146, 0.1131], ["O", 0.8357, 0.0176, 0.6267], ["O", 0.9558, 0.7915, 0.4946], ["O", 0.2516, 0.4949, 0.2511], ["O", 0.9822, 0.4718, 0.9532], ["O", 0.2996, 0.5286, 0.7741], ["O", 0.2503, 0.4219, 0.5011], ["O", 0.1388, 0.6848, 0.8208], ["Zr", 0.8291, 0.8318, 0.849], ["O", 0.2937, 0.0663, 0.188], ["Hf", 0.4599, 0.1151, 0.5476], ["Hf", 0.2295, 0.0156, 0.6977], ["O", 0.0805, 0.1048, 0.6223], ["Zr", 0.7192, 0.0371, 0.2834], ["O", 0.0093, 0.8889, 0.7668], ["Zr", 0.3489, 0.5545, 0.5975], ["O", 0.68, 0.2684, 0.9007], ["O", 0.4267, 0.9971, 0.6858], ["O", 0.3835, 0.7187, 0.6825], ["Zr", 0.1249, 0.0826, 0.2425], ["O", 0.5969, 0.7966, 0.5371], ["O", 0.7812, 0.5092, 0.0805], ["Zr", 0.1137, 0.8954, 0.9342], ["O", 0.0662, 0.0008, 0.0764], ["O", 0.7505, 0.3708, 0.565], ["O", 0.9694, 0.7759, 0.9688], ["O", 0.9969, 0.5645, 0.6953], ["O", 0.8515, 0.7441, 0.6878], ["O", 0.8684, 0.0013, 0.9017], ["O", 0.5208, 0.4863, 0.6124], ["Hf", 0.3155, 0.7088, 0.8621], ["O", 0.1131, 0.5952, 0.0889], ["O", 0.7895, 0.8931, 0.3805], ["Zr", 0.4516, 0.2751, 0.2379], ["O", 0.3221, 0.3122, 0.1197], ["O", 0.9319, 0.0325, 0.2561], ["Zr", 0.4047, 0.4111, 0.9713], ["O", 0.57, 0.6526, 0.1718], ["O", 0.1325, 0.9272, 0.3451], ["Zr", 0.2614, 0.6753, 0.1628], ["O", 0.3823, 0.9452, 0.4546]]}, "structure_after_r2scan": {"lattice_angstrom": [[11.121, -0.081, -0.09], [-0.081, 11.034, -0.135], [-0.09, -0.135, 11.069]], "sites_fractional": [["Hf", 0.9695, 0.1017, 0.7686], ["O", 0.0145, 0.4541, 0.2547], ["O", 0.5317, 0.3742, 0.104], ["O", 0.552, 0.507, 0.8952], ["Hf", 0.9664, 0.852, 0.3238], ["Zr", 0.8168, 0.3542, 0.955], ["Zr", 0.5332, 0.7336, 0.365], ["Zr", 0.1488, 0.2687, 0.5551], ["O", 0.5544, 0.106, 0.2079], ["O", 0.5278, 0.3715, 0.3347], ["O", 0.5066, 0.773, 0.8824], ["Zr", 0.0418, 0.7486, 0.6545], ["O", 0.5816, 0.8922, 0.2868], ["O", 0.774, 0.4402, 0.7844], ["O", 0.9089, 0.7232, 0.2121], ["Zr", 0.9057, 0.4192, 0.6524], ["Zr", 0.2494, 0.8046, 0.4446], ["O", 0.0046, 0.4067, 0.4833], ["Hf", 0.4244, 0.9853, 0.2849], ["O", 0.3743, 0.6062, 0.0204], ["O", 0.2782, 0.8956, 0.8349], ["O", 0.7707, 0.4114, 0.316], ["O", 0.6851, 0.8933, 0.7488], ["O", 0.305, 0.1779, 0.6091], ["O", 0.0876, 0.366, 0.71], ["Hf", 0.1295, 0.5223, 0.3943], ["O", 0.8264, 0.2574, 0.1309], ["O", 0.0513, 0.2372, 0.1577], ["Zr", 0.7735, 0.8685, 0.5617], ["Hf", 0.6167, 0.434, 0.4769], ["Hf", 0.5195, 0.8474, 0.7033], ["O", 0.7945, 0.1731, 0.3846], ["O", 0.1399, 0.6985, 0.3198], ["O", 0.2389, 0.7954, 0.0314], ["Hf", 0.9187, 0.6355, 0.0577], ["Hf", 0.6452, 0.4794, 0.2105], ["O", 0.937, 0.2228, 0.9183], ["Zr", 0.593, 0.363, 0.7737], ["O", 0.1717, 0.647, 0.5427], ["O", 0.5833, 0.2495, 0.6057], ["Hf", 0.1124, 0.5091, 0.829], ["O", 0.1374, 0.0745, 0.8492], ["O", 0.421, 0.157, 0.3841], ["O", 0.6343, 0.0323, 0.5209], ["O", 0.7528, 0.7135, 0.9592], ["Zr", 0.9137, 0.3054, 0.2978], ["Zr", 0.9105, 0.0989, 0.0635], ["O", 0.3867, 0.664, 0.4492], ["O", 0.3611, 0.802, 0.2657], ["O", 0.4335, 0.3072, 0.8353], ["O", 0.6362, 0.5861, 0.388], ["O", 0.0994, 0.2129, 0.3847], ["Zr", 0.1405, 0.3987, 0.121], ["O", 0.1876, 0.8796, 0.5994], ["O", 0.2022, 0.4097, 0.9508], ["Zr", 0.7554, 0.1704, 0.559], ["Hf", 0.5875, 0.6549, 0.9913], ["O", 0.8855, 0.2382, 0.6795], ["O", 0.7638, 0.9988, 0.1068], ["O", 0.8492, 0.0227, 0.6286], ["O", 0.9614, 0.7977, 0.4941], ["O", 0.2443, 0.4985, 0.2501], ["O", 0.9658, 0.4793, 0.9432], ["O", 0.2998, 0.5342, 0.7839], ["O", 0.2517, 0.4264, 0.5009], ["O", 0.1441, 0.6971, 0.8198], ["Zr", 0.8319, 0.837, 0.8485], ["O", 0.3046, 0.0834, 0.1937], ["Hf", 0.466, 0.1109, 0.5496], ["Hf", 0.2385, 0.0239, 0.705], ["O", 0.0892, 0.1118, 0.6277], ["Zr", 0.7199, 0.0262, 0.2705], ["O", 0.0135, 0.8956, 0.7681], ["Zr", 0.3466, 0.5585, 0.6052], ["O", 0.6762, 0.2605, 0.8879], ["O", 0.4327, 0.0013, 0.6933], ["O", 0.3832, 0.7253, 0.6864], ["Zr", 0.1302, 0.0867, 0.2474], ["O", 0.5988, 0.7876, 0.5418], ["O", 0.7618, 0.5082, 0.0738], ["Zr", 0.1193, 0.9001, 0.9338], ["O", 0.0758, 0.0065, 0.0771], ["O", 0.765, 0.3711, 0.5435], ["O", 0.9721, 0.7789, 0.9669], ["O", 0.9907, 0.5746, 0.699], ["O", 0.8503, 0.7533, 0.6841], ["O", 0.877, 0.0074, 0.9009], ["O", 0.5149, 0.4856, 0.6153], ["Hf", 0.322, 0.7176, 0.8693], ["O", 0.1033, 0.5952, 0.0833], ["O", 0.7944, 0.8931, 0.378], ["Zr", 0.4436, 0.2495, 0.219], ["O", 0.3086, 0.3139, 0.1151], ["O", 0.9416, 0.0311, 0.2572], ["Zr", 0.3903, 0.4124, 0.9685], ["O", 0.5714, 0.6466, 0.1755], ["O", 0.1428, 0.9308, 0.3444], ["Zr", 0.2524, 0.6742, 0.1622], ["O", 0.3919, 0.9378, 0.4585]]}, "run_times": ["r²SCAN and HSE06 on the channel in our DFT code, 2 runs (3 to 12 atoms): 8 to 30 s each on 16 vCPUs (AMD EPYC, Intel Xeon).", "melt, quench and vibrations of the glass with PET-MAD, 6 runs (99 atoms): 1,718 to 1,877 s each on 4 vCPUs (AMD EPYC).", "r²SCAN relaxation of the glass in our DFT code, 6 runs (99 atoms): 141 to 843 s each on 16 vCPUs (AMD EPYC, Intel Xeon).", "levels of the glass in our DFT code, once with HSE06 and twice with dielectric-dependent PBE0, 6 runs (99 atoms): 269 to 452 s each on 16 vCPUs (AMD EPYC).", "melt and quench of the film with PET-MAD, 16 runs (117 atoms): 1,356 to 2,166 s each on 4 vCPUs (AMD EPYC).", "relaxation of the sheet on the film with PET-MAD and D3, 16 runs (153 atoms): 486 to 615 s each on 4 vCPUs (AMD EPYC).", "r²SCAN+rVV10 relaxation of the stack in our DFT code, 16 runs (153 atoms): 66 to 171 s each on 16 vCPUs (AMD EPYC, Intel Xeon)."]}